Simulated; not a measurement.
{"formula": "NaAgBiCl6", "space_group": "C2/c", "property": "electric field gradients and quadrupole couplings", "method": {"name": "r²SCAN+rVV10", "program": "dft", "known_error": "In our tests on 74 crystals, none a known magnet or with a U, 83 quadrupole couplings lay typically 10% from the measured ones, but small ones can be far off, and in four salts with nearly degenerate d orbitals Fe's Mössbauer splittings were mostly 1.6 to 3 times too large."}, "notes": ["The gradients are for atoms at rest. Vzz is the tensor's principal value of largest size. A coupling is the size of eQVzz/h, for the isotope's tabulated quadrupole moment Q (Stone, IAEA, INDC(NDS)-0833, 2021, and for Bi arXiv:2503.19488). A site's number counts its element's sites in the structure's order. The gradients are calculated with harder PAW data than usual, which can change the gradients at elements other than Bi by about a tenth.", "Spin–orbit coupling is left out, which can move the gradients at and beside Bi. In our tests it moved some heavy elements' by next to nothing, and Bi's in Bi₂Se₃ by over half.", "The gradients are those of the magnetic state, whose order, uneven filling of the orbitals or slight distortion can give a site a gradient or an asymmetry that the structure's symmetry forbids. Where it makes a site's atoms differ, the largest is given. An NQR line leaves out the hyperfine field of that order, which would split it.", "The remaining notes are on the crystal's structure and ground state.", "Without a U, the gap in r²SCAN+rVV10 of a compound with moments on an open d shell can be several times too narrow.", "r²SCAN+rVV10 can choose the wrong magnetic order, or give one to a crystal that really has none."], "caution": "Some of these results are doubtful; see the notes after them.", "values": {"sites": {"Na": {"Vzz_1e21_V_per_m2": 0.45, "asymmetry": 0.96, "isotope": "23Na", "quadrupole_coupling_size_MHz": 1.13, "highest_NQR_line_MHz": 0.647}, "Ag": {"Vzz_1e21_V_per_m2": 12.5, "asymmetry": 0.03}, "Bi": {"Vzz_1e21_V_per_m2": -6.69, "asymmetry": 0.91, "Vzz_axis": "towards a neighbouring Cl", "isotope": "209Bi", "quadrupole_coupling_size_MHz": 68.2, "highest_NQR_line_MHz": 10.6}, "Cl1": {"Vzz_1e21_V_per_m2": -10.5, "asymmetry": 0.82, "isotope": "35Cl", "quadrupole_coupling_size_MHz": 20.7, "highest_NQR_line_MHz": 11.5}, "Cl2": {"Vzz_1e21_V_per_m2": -9.43, "asymmetry": 0.33, "isotope": "35Cl", "quadrupole_coupling_size_MHz": 18.6, "highest_NQR_line_MHz": 9.49}, "Cl3": {"Vzz_1e21_V_per_m2": -13.2, "asymmetry": 0.98, "isotope": "35Cl", "quadrupole_coupling_size_MHz": 26.2, "highest_NQR_line_MHz": 15.0}}}, "structure": {"cell": {"a": 6.589, "b": 12.011, "c": 12.027, "beta": 92.27}, "sites": [["Na", "4a", 0, 0, 0], ["Ag", "4e", 0, 0.3294, 0.25], ["Bi", "4e", 0, 0.6574, 0.25], ["Cl", "8f", 0.1548, 0.4969, 0.1285], ["Cl", "8f", 0.1611, 0.1758, 0.118], ["Cl", "8f", 0.1938, 0.1738, 0.6294]], "relaxed_in": "r²SCAN+rVV10", "starting_structure": "a calculated one from the Alexandria database"}, "ground_state": {"method": "r²SCAN+rVV10", "program": "dft", "energy_above_hull_meV_per_atom": 34, "magnetic_order": "antiferromagnetic", "kind_of_order_is_decided_in_this_method": false}, "notes_on_the_results": {"notes": ["By Löwdin's projections, Bi's p orbital along the axis of Vzz holds 0.61 electrons, and the two across it 0.60 each on average. These counts move charge from anions to cations, so they compare only between sites with like neighbours, and to about 0.03 electron. In our tests an imbalance of under 0.2 electron followed the gradient poorly.", "Where the asymmetry is near 1, Vzz's sign and axis say little.", "The remaining notes are on the crystal's structure and ground state.", "The crystal's relaxation began in space group P-31c with 18 atoms in the primitive cell, and didn't keep that symmetry.", "The magnetic order is undecided, since the lowest states are too close to rank with confidence.", "The gap depends on the order: in r²SCAN+rVV10 and on the same k-points, another state, with a net moment of 1.0 μB per formula unit, has a gap that is 0.09 eV narrower."]}, "run_times": {"this_property": ["r²SCAN+rVV10 single point with electric field gradients (18 atoms, 108 k-points, spin-polarised, 800 eV cutoff): 3.1 min on 16 vCPUs (Intel Xeon).", "r²SCAN+rVV10 single point (18 atoms, 108 k-points, spin-polarised): 2.1 min on 16 vCPUs (Intel Xeon).", "Together these used 83 vCPU-minutes."]}}